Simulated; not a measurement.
{"formula": "ScNb2Rh9", "space_group": "P4/mmm", "property": "plasma frequency and Fermi velocity", "method": {"name": "r²SCAN", "program": "The DFT code and BoltzTraP2 26.3.1", "known_error": "In our tests on 28 metals, its plasma frequencies missed the measured ones by 13% in the median and were mostly too high, most of all in the magnets Fe and FeSn, at 1.7 and 2.6 times the measured."}, "notes": ["BoltzTraP2 interpolated the bands from 5100 irreducible k-points. The sums over the Fermi surface are at 300 K, without spin–orbit coupling. The plasma frequency is Drude's, unscreened. All electrons are taken to have one mean free path λ, which isn't calculated. Correlations that make electrons heavier are left out."], "values": {"plasma_frequency_eV": 5.38, "rms_fermi_velocity_1e5_m_per_s": 5.15, "resistivity_times_mean_free_path_1e-16_ohm_m2": 9.26, "lowest_plasma_frequency_eV": 4.82, "highest_plasma_frequency_eV": 5.64, "resistivity_times_mean_free_path_along_best_axis_1e-16_ohm_m2": 8.37, "resistivity_times_mean_free_path_along_worst_axis_1e-16_ohm_m2": 11.8}, "structure": {"cell": {"a": 3.877, "c": 11.634}, "sites": [["Sc", "1a", 0, 0, 0], ["Nb", "2g", 0, 0, 0.3308], ["Rh", "1c", 0.5, 0.5, 0], ["Rh", "2e", 0, 0.5, 0.5], ["Rh", "2h", 0.5, 0.5, 0.3361], ["Rh", "4i", 0, 0.5, 0.1722]], "relaxed_in": "r²SCAN", "starting_structure": "a calculated one from the Alexandria database"}, "ground_state": {"method": "r²SCAN", "program": "dft", "energy_above_hull_meV_per_atom": 5, "magnetic_order": "none"}, "notes_on_the_results": {"notes": ["The plasma frequency is 5.64 eV in the ab plane and 4.82 along c, with a root mean square of 5.38. On their own k-mesh, these sums have 0.61 states per eV and atom at the Fermi level.", "The resistivity times λ is 8.37 × 10⁻¹⁶ Ω m² in the ab plane and 11.8 along c, with a harmonic mean of 9.26."]}, "run_times": {"this_property": ["r²SCAN single point with band energies (12 atoms, 256 k-points, bands at 56 k-points): 21 s on 4 vCPUs (AMD EPYC).", "r²SCAN single point with band energies, 18 runs (12 atoms, 256 k-points): from 11 s (bands at 126 k-points) to 26 s (bands at 729 k-points) on 16 vCPUs (AMD EPYC), summing to 6.2 min.", "BoltzTraP2, band interpolation and Boltzmann transport, 5 runs (12 atoms, 13 bands): from 4 s (56 irreducible k-points) to 30 s (1,836 irreducible k-points) on 4 vCPUs (Intel Xeon), summing to 54 s.", "BoltzTraP2, band interpolation and Boltzmann transport (12 atoms, 13 bands, 5,100 irreducible k-points): 2.1 min on 32 vCPUs (Intel Xeon).", "Together these used 2.9 vCPU-hours."]}}